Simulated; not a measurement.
{"formula": "RbFeCl4", "space_group": "Pnma", "property": "relaxed structure and formation energy", "method": {"name": "r²SCAN+U+rVV10 (U = 2.5 eV on Fe)", "program": "dft", "known_error": "On oxides and halides with a U in our tests, it missed measured formation enthalpies by 0.03 eV per atom and volumes by 2% on average. Its competing phases and elements may have used one too. Put on one zero, their energies agreed within 0.13 meV per atom in nine of ten, but about one magnetic run in fifty ended in another state."}, "notes": ["The hull is built from a list of measured and predicted phases of these elements, in the same method. Most of those were relaxed by a learned potential and then loosely by DFT, which in a few left the potential's cell as it was.", "The energies of the metals with a U, and of O₂, F₂ and Cl₂, each have a shift that is fitted to measured formation enthalpies.", "A label such as Cl1 counts that element's sites, in the structure's order.", "The formation energy is relative to bcc Rb, Fe's fitted energy and Cl₂'s fitted energy.", "In our tests on five chlorides and bromides, the gap in r²SCAN with a U was up to 1.5 eV too narrow.", "r²SCAN+U+rVV10 can choose the wrong magnetic order, or give one to a crystal that really has none."], "structure": {"cell": {"a": 10.958, "b": 7.025, "c": 9.267}, "sites": [["Rb", "4c", 0.1848, 0.25, 0.1882], ["Fe", "4c", 0.0682, 0.25, 0.6886], ["Cl", "4c", 0.2364, 0.25, 0.5585], ["Cl", "4c", 0.4005, 0.25, 0.9421], ["Cl", "8d", 0.0739, -0.0021, 0.8303]], "relaxed_in": "r²SCAN+U+rVV10 (U = 2.5 eV on Fe)", "before_relaxation": {"source": "a measured one from the Crystallography Open Database", "space_group": "Pnma", "cell": {"a": 11.224, "b": 7.138, "c": 9.31}, "sites": [["Rb", "4c", 0.18, 0.25, 0.16], ["Fe", "4c", 0.07, 0.25, 0.69], ["Cl", "4c", 0.21, 0.25, 0.55], ["Cl", "4c", 0.41, 0.25, 0.92], ["Cl", "8d", 0.08, 0.01, 0.82]]}}, "values": {"formation_energy_eV_per_atom": -1.503, "energy_above_hull_meV_per_atom": 0, "band_gap_eV": 2.82, "gap_is_direct": true, "least_direct_gap_eV": 2.82, "density_g_per_cm3": 2.64, "volume_Å3_per_atom": 29.72, "magnetic_order": "antiferromagnetic", "kind_of_order_is_decided_in_this_method": true, "net_moment_μB_per_formula_unit": 0.0, "dimensions_of_bonding": 3, "is_polar": false, "nearest_neighbours_Å": {"Fe–Cl": 2.2, "Rb–Cl": 3.28}, "neighbours": {"Rb": "10 Cl at 3.28 to 3.95 Å [2 more Cl at 4.33 Å]", "Fe": "4 Cl (2 at 2.20 and 2 at 2.21 Å) [FeCl₄ tetrahedron, angles 107 to 113°]", "Cl1": "1 Fe at 2.20 Å and 3 Rb (1 at 3.48 and 2 at 3.81 Å)", "Cl2": "1 Fe at 2.20 Å and 1 Rb at 3.28 Å", "Cl3": "1 Fe at 2.21 Å and 3 Rb (1 at 3.33, 1 at 3.43 and 1 at 3.95 Å)"}, "lowest_mixture_of_other_formulas": [{"formula": "Rb3Fe2Cl9", "space_group": "P-3m1", "share_of_atoms": 0.778, "formation_energy_eV_per_atom": -1.632, "structure_is_from": "our own calculations"}, {"formula": "FeCl3", "space_group": "R-3", "share_of_atoms": 0.222, "formation_energy_eV_per_atom": -1.054, "structure_is_from": "the Materials Project"}], "energy_above_that_mixture_meV_per_atom": 0}, "measured": ["Measured at 293 K: a = 11.224 Å, b = 7.138 Å and c = 9.310 Å (European Journal of Solid State and Inorganic Chemistry 25, 35, 1988; COD 4030154). The relaxed volume is 4.4% smaller. In the measured cell, the relaxed fractional coordinates put the farthest atom 0.31 Å from its measured place. One Fe atom's 4 nearest Cl in the measured crystal lie at a mean of 2.08 Å, and in the relaxed one the same atoms lie at a mean of 2.20 Å. Either the calculation or the measurement may be at fault, since published coordinates are often much less sure than the cell.", "Measured: volume 31.08 Å³/atom (293 K, diffraction)."], "notes_on_the_results": {"notes": ["DFT reaches this structure both by itself and after a learned potential has taken the relaxation's first steps. No distortion of lower symmetry was looked for, except any that an order of spins or orbitals brings, so the crystal may be unstable against one.", "An atom of Fe has a shortest bond of 2.20 Å, against 2.04 in the starting structure.", "Another structure of this formula, one built by analogy with a form of KFeCl₄, in space group P2_1/c, lies 2 meV per atom below the crystal, which counts as a tie, and has nearly the same volume.", "Occupations of the d shells' natural orbitals, out of 1 for each spin, with U = 2.5 eV on Fe: Fe, majority 1.00 × 5 and minority 0.25 × 2, 0.23, 0.12 × 2.", "The band gap is direct, at Γ."]}, "run_times": {"relaxation_and_ground_state": ["r²SCAN+U+rVV10 single point, 2 runs (24 atoms): 17 s (16 k-points, light settings) and 31 s (12 k-points, spin-polarised) on 4 vCPUs (AMD EPYC).", "r²SCAN+U+rVV10 single point, 14 runs (spin-polarised): from 11 s (24 atoms, 16 k-points, light settings) to 36 s (24 atoms, 60 k-points) on 16 vCPUs (AMD EPYC), summing to 4.0 min.", "r²SCAN+U+rVV10 relaxation, 2 runs (24 atoms, 12 k-points, spin-polarised, 7 steps): 23 to 29 s each on 16 vCPUs (AMD EPYC).", "r²SCAN+U+rVV10 single point with band energies, 2 runs (24 atoms, 60 k-points, spin-polarised): 52 s (bands at 21 k-points) and 76 s (bands at 40 k-points) on 16 vCPUs (AMD EPYC).", "Together these used 1.9 vCPU-hours."]}}